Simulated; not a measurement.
{"formula": "Cu2SnSiAs4", "space_group": "I-4", "property": "optical response and colour of a metal", "method": {"name": "r²SCAN", "program": "dft", "known_error": "In our tests on 21 metals, its reflectance near 633 nm missed the measured one by 4 percentage points in the median, but by 19 to 28 in copper, TiN and AuAl₂, and in an earlier test by 38 in VN."}, "notes": ["The spectrum is that of independent particles, without local fields or spin–orbit coupling. The free electrons' damping isn't calculated, but taken as 0.1 eV. The transitions between bands are smeared by 0.1 eV, and their lifetimes, which would smooth peaks and dips, are left out.", "A reflectance is a flat surface's at normal incidence, and the colour is that of its mirror reflection in daylight. They and ε are means over polarisations. The film is free-standing and has that mean ε, and the sunlight is AM1.5G. The sphere is far smaller than the wavelength, and a value for a range is a mean over photon energy. The dip is the lowest clear local minimum from 390 to 750 nm, and its place is only rough.", "r²SCAN puts the filled d bands of Cu too high, so any transitions from them begin too low, in a true metal by some tenths of an eV.", "The lowest plasmon is taken as the first energy at which ε₁ rises through zero with an ε₂ under 2, or under 5 if that zero is sharp. The strongest peak of energy loss can lie far higher. Over 8 eV ε₁ often grazes zero, so the plasmon can be many eV wide, and another zero could have counted. Its energy hasn't been tested against measurement."], "structure": {"cell": {"a": 5.628, "c": 11.114}, "sites": [["Cu", "2a", 0, 0, 0], ["Cu", "2c", 0, 0.5, 0.25], ["Sn", "2b", 0, 0, 0.5], ["Si", "2d", 0, 0.5, 0.75], ["As", "8g", 0.2274, 0.2284, 0.1349]], "relaxed_in": "r²SCAN", "starting_structure": "a calculated one from the Open Quantum Materials Database"}, "values": {"unscreened_plasma_energy_of_free_electrons_eV": 3.74, "least_unscreened_plasma_energy_over_polarisations_eV": 3.67, "polarisation_of_plasmon_and_onset": "none, as they are those of the mean ε", "lowest_plasmon_eV": 16.26, "interband_onset_eV": null, "reflectance_percent": {"450 nm": 31, "550 nm": 26, "633 nm": 30, "650 nm": 30}, "permittivity_at_633_nm": {"ε1": 2.5, "ε2": 6.8}, "dip_in_reflectance": {"wavelength_nm": 540, "reflectance_percent": 26}, "interband_ε2": {"0.5 eV": 26, "0.75 eV": 30, "1 eV": 20, "1.25 eV": 12, "1.5 eV": 7.7, "2 eV": 6.5, "3 eV": 8.6, "5 eV": 9.6}, "colour_CIELAB": {"L*": 59, "a*": 6, "b*": -6, "C*": 8}, "sunlight_absorbed_by_an_opaque_piece_percent": 55, "daylight_through_a_10_nm_film_percent": 55, "width_of_hyperbolic_range_eV": 0.0, "absorption_of_a_small_sphere_in_water_um2_per_um3": {"400 to 700 nm": 14, "700 to 1350 nm": 13}, "mean_interband_ε2_from_800_to_2500_nm": 19}, "ground_state": {"method": "r²SCAN", "program": "dft", "energy_above_hull_meV_per_atom": 46, "magnetic_order": "none"}, "notes_on_the_results": {"notes": ["The free electrons' plasma energy is 3.74 eV (3.7 across c and 3.9 along c). The mean ε₁ first rises through zero at 1.69 eV, but with an ε₂ of 6.2 that is too damped to count as a plasmon. The lowest zero that is sharp, or has little loss, is the plasmon at 16.26 eV.", "Up to 8 eV, the mean ε₂ of the transitions between bands has a local peak of 13 at 4.0 eV. It is already over 1 at 0.3 eV, the lowest energy that is looked at, so no onset is given. A clear window, in which it stays under 1 just above the plasmon, is looked for only where the plasmon lies under 5 eV.", "At 633 nm, depending on the polarisation, it reflects 33% across c and 25% along c, a contrast of 8 points.", "Between 0.5 and 5 eV, a small sphere of it in water absorbs with its most prominent peak at 1.60 eV, where its cross-section for each volume is 25 μm² per μm³ and ε is −2.2 + 5.3i for the polarisation that absorbs most. By 5 eV that cross-section has risen further, to 52. The sphere's plasmon needs ε₁ near −3.5 and a small ε₂.", "From 4.65 eV to 4.81 eV, ε₁ is negative for one polarisation and positive for another. But to count as hyperbolic it has to be larger in size than ε₂ in both, and no such range is 0.05 eV wide. Within that stretch it comes nearest at 4.76 eV, where ε is −0.78 + 12i across c and 0.68 + 11i along c."]}, "run_times": {"this_property": ["r²SCAN single point with independent-particle optics (8 atoms, 432 k-points, 110 bands, k·p interpolation between the k-points): 78 s on 4 vCPUs (AMD EPYC)."]}}